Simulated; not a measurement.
{"formula": "CuCrTiS4", "space_group": "Ima2", "property": "band gap", "method": {"name": "HSE06, without phonons or spin–orbit coupling", "program": "dft", "known_error": "In our tests on 44 magnetic insulators of 3d metals, HSE06 missed the measured gap, mostly an edge of absorption, by 0.7 eV on average, and was usually too wide."}, "notes": ["Whether the gap is direct is judged in the zone of the magnetic cell, which is twice as large as the crystal's primitive cell and folds its bands.", "HSE06 can open a false gap in a magnetic chalcogenide, pnictide or intermetallic compound of V, Cr, Fe, Co or Ni that is really a metal, or make a real gap far too wide: in one of our tests three times the measured one.", "The remaining notes are on the crystal's structure and ground state.", "r²SCAN can give a metal moments that are too large, or that the real one lacks, and can choose the wrong order."], "caution": "The crystal's structure or ground state is in some doubt; see the notes after the results.", "structure": {"cell": {"a": 7.097, "b": 9.894, "c": 6.975}, "sites": [["Cu", "4b", 0.25, 0.1247, 0], ["Cr", "4a", 0, 0, 0.4995], ["Ti", "4b", 0.25, 0.7493, 0.2471], ["S", "4b", 0.25, 0.5047, 0.2339], ["S", "4b", 0.25, 0.5052, 0.7655], ["S", "8c", 0.0103, 0.7444, 0.9993]], "relaxed_in": "r²SCAN", "starting_structure": "a calculated one from the Alexandria database"}, "values": {"band_gap_eV": 0.29, "gap_type": "direct", "least_direct_gap_eV": 0.29}, "ground_state": {"method": "r²SCAN", "program": "dft", "energy_above_hull_meV_per_atom": 0, "band_gap_eV": 0.0, "magnetic_order": "antiferromagnetic"}, "notes_on_the_results": {"notes": ["The remaining notes are on the crystal's structure and ground state.", "The crystal's structure is within 0.1 Å of space group Imma.", "The ground state's bands, in r²SCAN, touch or overlap only slightly, and that functional can close a real gap."]}, "run_times": {"this_property": ["HSE06 single point with band energies, 3 runs (28 atoms, 32 k-points, spin-polarised): from 1.8 min (bands at 1 k-point) to 2.7 min (bands at 4 k-points) on 32 vCPUs (AMD EPYC), summing to 6.9 min.", "PBEsol+U single point, 6 runs (28 atoms, 8 k-points, spin-polarised): 18 to 30 s each on 4 vCPUs (AMD EPYC), summing to 2.3 min.", "PBEsol+U search for the lowest filling of the orbitals (28 atoms, 8 k-points, spin-polarised, light settings): 23 s on 4 vCPUs (AMD EPYC).", "HSE06 single point with band energies (28 atoms, 32 k-points, bands at 1 k-point, spin-polarised): 8.7 min on 32 vCPUs (AMD EPYC).", "Together these used 8.5 vCPU-hours."]}}